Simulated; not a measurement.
{"step": "SiH3N(C(CH3)(NCH3))(CH3)* → SiH2N(C(CH3)(NCH3))(CH3)* + H*", "face": "CoSi₂(110)", "about": "Part of a network of reactions for the thermal atomic layer deposition of CoSi2 on itself. The slab was cut from the crystal at rev-vdW-DF2's lattice (a = 5.349 Å), and is 7.6 Å thick, with its lowest 60% of atoms held and Co and Si outermost. In rev-vdW-DF2 its surface energy is 16% above that of the lowest face that was tried, (111), at chemical potentials midway between those of the film's equilibria with its two neighbouring solids. In rev-vdW-DF2's tests of this slab with Cl, CO and an adatom, a finer k-mesh than the energies' moved an energy of adsorption by up to 0.03 eV (1.8%), a wider cell (where the site was the same) by 0.02 eV (1.3%), and more held layers by 0.03 eV (1.8%), where the percentages are of those energies' mean size.", "method": "Plane-wave PAW DFT in our DFT code. rev-vdW-DF2 made the structures and vibrations, from starts that learned potentials proposed, and r²SCAN+rVV10, optB88-vdW and RPBE are single points on those structures. optB88-vdW is close kin to rev-vdW-DF2, so their agreement shows little, and RPBE has no dispersion, so it binds large fragments too weakly. A star marks what is adsorbed. Each fragment is alone in its cell on a clean face, where a film that grows is crowded and rough. Energies are electronic, with no zero-point energy unless they say so. The slab is Co30Si60, with its lowest 54 atoms held, in a cell of 1.21 nm² by 25 Å, with a dipole correction. Its k-mesh is 2×2 shifted for structures and 3×3 shifted for energies, which are extrapolated from a Gaussian smearing of 0.2 eV. Each energy had a search for lower electronic states. rev-vdW-DF2's also tested for a magnet, and the other methods have spin only where it found one. Wavenumbers are with the slab held still, so by the reduced mass the stretch of a bond to one of its atoms is too low, by up to about half where that atom is much the lighter. Reactants and products are each at their lowest found, and apart, from runs that aren't among those timed here. For a metal complex that any cycle doses, a whole silane, H2, O2, O3 and N2O, that is only among the forms in which it lands from the gas. Free molecules and solids were relaxed in rev-vdW-DF2 too, in cells and meshes of their own, and each method has one cutoff for them and the slab. Atoms count as bonded within 1.22 times the sum of their covalent radii plus 0.1 Å, and hollows of different stacking aren't told apart.", "search": "The learned potential PET-MAD began 18 scans and 40 guesses with the bonds half made, and refined the lowest. Another learned potential climbed from 32 copies of the lowest tops. DFT tried 3 of the lowest paths, and a lower one may exist. Moves between sites and conformers are taken to be faster than the step. One calculator jumped between all these structures, which is the likely cause of any warning on its trajectory's energy.", "known_errors": ["Against 15 barriers of small molecules on Ru, Rh, Ir and NiAl, derived from measurements (three are those of functionals that match molecular beams, one of them RPBE), the mean absolute error was 0.41 eV (46% of the mean size) in rev-vdW-DF2, 0.50 (55%) in r²SCAN+rVV10, 0.35 (39%) in optB88-vdW and 0.16 (18%) in RPBE. On average rev-vdW-DF2 put the 7 from the gas 0.56 eV (77%) too low, the 5 splittings on the surface 0.29 eV (31%) too low and the 3 recombinations 0.28 eV (22%) too high. In rev-vdW-DF2, 29 differences between them of over 0.2 eV (0.87 on average) were 58% off, and 86% had the right sign. So rev-vdW-DF2 missed our pass mark (0.2 eV and 25%, with differences under 50% off and 85% right in sign). RPBE met it. Trends between faces are barely tested. No measured case had a halogen, a precursor or a large ligand, or was on Mo or a silicide.", "A random 162 steps were searched again on PET-MAD alone, about three times as hard and from another seed. In rev-vdW-DF2 its top was over 0.1 eV lower (about 14% of a typical barrier) in 24, and that much higher in 11. Only 10 of the lower ones were converged saddles that lead to the products, and those were at most 0.5 eV lower.", "As a test of the program alone, VASP made r²SCAN+rVV10 single points on the same structures for 1099 steps of smaller fragments without spin. Its barriers differed from our DFT code's by a mean 0.004 eV (0.6% of their mean size), and by at most 0.03."], "outcome": "The top is a saddle that was converged on DFT's forces, with a negative curvature along its mode. DFT relaxations from its two sides gave the structures before and after it. Those could stop at 0.05 eV/Å, so either may be a shelf and no true minimum.", "top_above_the_reactants_eV": {"rev-vdW-DF2": 0.17, "r²SCAN+rVV10": 0.07, "optB88-vdW": 0.27, "RPBE": 0.22, "range": "0.20 eV, 110% of their mean size (0.20 eV without RPBE)"}, "top_above_the_free_molecule_eV": {"rev-vdW-DF2": -0.86, "r²SCAN+rVV10": -1.15, "optB88-vdW": -0.82, "RPBE": 0.81, "range": "1.96 eV, 215% of their mean size (0.33 eV without RPBE)", "signs": "differ, but only by RPBE's"}, "reaction_energy_eV": {"rev-vdW-DF2": -1.42, "r²SCAN+rVV10": -1.72, "optB88-vdW": -1.3, "RPBE": -1.25, "range": "0.47 eV, 33% of their mean size (0.42 eV without RPBE)", "signs": "agree"}, "rates": {"about": "By transition-state theory, at kT/h over the highest in free energy of the top and the two sides, with no tunnelling, diffusion or count of equivalent paths. Where two fragments meet, a constant is per site, and is to be multiplied by both coverages. The adsorbate's atoms vibrate harmonically on a rigid slab, with imaginary modes and those under 50 cm⁻¹ raised to that, which understates the entropy of what is loosely bound.", "°C": [200, 300, 400], "forward": {"rev-vdW-DF2_zero_point_change_to_the_top_eV": -0.05, "rev-vdW-DF2_prefactor_over_the_top_at_300_°C_per_s": "3.5e+12", "log10_rate_constant_per_s": {"rev-vdW-DF2": [11.2, 11.5, 11.6], "r²SCAN+rVV10": [12.2, 12.3, 12.4], "optB88-vdW": [10.1, 10.6, 10.9], "RPBE": [10.6, 11.0, 11.2], "range": [2.1, 1.7, 1.5], "range_without_RPBE": [2.1, 1.7, 1.5]}}, "backward": {"rev-vdW-DF2_zero_point_change_to_the_top_eV": 0.02, "rev-vdW-DF2_prefactor_over_the_top_at_300_°C_per_s": "5.9e+13", "log10_rate_constant_per_s": {"rev-vdW-DF2": [-3.5, -0.4, 1.8], "r²SCAN+rVV10": [-5.6, -2.2, 0.2], "optB88-vdW": [-3.3, -0.3, 1.9], "RPBE": [-2.3, 0.6, 2.6], "range": [3.3, 2.8, 2.4], "range_without_RPBE": [2.3, 1.9, 1.7]}}, "from_the_gas": {"about": "Of an ideal gas that is trapped at every collision, and then either leaves or takes this step, on 15 sites a nm².", "collisions_per_site_and_s_at_10_Pa": [7500.0, 6800.0, 6300.0], "log10_chance_per_collision": {"rev-vdW-DF2": [0.0, -0.3, -1.0], "r²SCAN+rVV10": [0.0, 0.0, 0.0], "optB88-vdW": [0.0, -0.5, -1.3], "RPBE": [-16.3, -14.7, -13.5], "range": [16.3, 14.7, 13.5], "range_without_RPBE": [0.0, 0.5, 1.3]}}}, "in_rev-vdW-DF2": {"apart": {"SiH3N(C(CH3)(NCH3))(CH3)*": "N to 1 Si; N to 1 Co", "SiH2N(C(CH3)(NCH3))(CH3)*": "N to 1 Si; C to 1 Si; Si to 1 Co and 1 Si; H to 1 Co", "H*": "H to 1 Co and 1 Si"}, "along_the_path": {"before": {"eV_against_the_top_on_the_structures_mesh": -0.17, "parting_Si16–H18_Å": 1.48, "bonded": "N to 1 Si; N to 1 Co"}, "top": {"eV_against_the_top_on_the_structures_mesh": 0.0, "parting_Si16–H18_Å": 1.54, "bonded": "N to 1 Si; N to 1 Co; Si to 1 Co and 1 Si"}, "after": {"eV_against_the_top_on_the_structures_mesh": -0.86, "parting_Si16–H18_Å": 2.62, "bonded": "N to 1 Si; N to 1 Co; Si to 1 Co and 1 Si; H to 1 Si"}}, "at_the_top": {"bonds_to_the_slab_Å": {"N5–Si(s)": [1.93], "N11–Co(s)": [2.13], "Si16–Si(s)": [2.8], "Si16–Co(s)": [2.86]}, "own_bonds_Å": {"C1–N5": 1.47, "N5–C6": 1.32, "C6–C7": 1.49, "C6–N11": 1.4, "N11–C12": 1.49, "N11–Si16": 1.89, "Si16–H17": 1.51, "Si16–H18": 1.54, "Si16–H19": 1.49}, "bader_charge_e": -0.26, "bader_charges_e": {"C1": 0.3, "N5": -1.36, "C6": 0.93, "C7": 0.02, "N11": -1.33, "C12": 0.29, "Si16": 2.49}, "work_function_eV": {"clean": 5.09, "with_it": 3.58}, "d_band_centre_of_the_bonded_atoms_when_clean_eV": -1.17, "largest_move_of_a_slab_atom_Å": 0.25, "wavenumbers_cm-1": "260i 55 66 95 122 138 157 190 193 216 243 267 297 327 347 404 447 507 534 558 615 664 765 790 905 929 978 989 1012 1083 1099 1108 1115 1136 1279 1349 1376 1401 1408 1416 1433 1433 1444 1451 1517 1708 2019 2163 2928 2929 2940 2992 3003 3007 3010 3043 3079", "structure_Å": "C1 0.00 0.00 2.50; H2 -0.31 -1.03 2.72; H3 0.38 0.49 3.40; H4 0.81 -0.05 1.76; N5 -1.10 0.79 1.93; C6 -2.12 1.12 2.70; C7 -2.39 0.45 4.01; H8 -1.72 -0.39 4.18; H9 -2.30 1.16 4.84; H10 -3.43 0.07 4.01; N11 -2.94 2.17 2.27; C12 -4.21 2.34 3.03; H13 -4.70 3.25 2.66; H14 -4.88 1.49 2.82; H15 -4.03 2.44 4.11; Si16 -1.85 3.71 2.32; H17 -1.04 3.34 3.54; H18 -0.71 4.19 1.41; H19 -2.78 4.79 2.75; Si(s) -1.38 0.94 0.02; Co(s) -3.17 2.37 0.17; Si(s) -2.74 4.57 -0.19"}}, "notes": ["SiH3N(C(CH3)(NCH3))(CH3)* is taken as it lands from the gas, with no full bond from its Si to the slab. A form with one may be much lower, and may be the one in which it lands on another face.", "In RPBE the reactant lies above the free molecule at this structure, so that method's rates here mean little."], "doubts": ["Some of these results are doubtful; see the notes after them."], "notes_on_the_results": {"doubts": ["On PET-MAD the molecule broke as it landed in 73 of 112 tries, so it probably also has a faster way to split than this one."]}, "run_times": ["a search for a fragment's poses with the learned potential PET-MAD (109 atoms): 1,844 s on 16 vCPUs (AMD EPYC).", "a search for a step's saddles with the learned potential PET-MAD (109 atoms): 3,157 s on 16 vCPUs (AMD EPYC).", "rev-vdW-DF2 search for a saddle and its ends in our DFT code, with the learned potential PET-MAD choosing the steps, 2 runs (109 atoms): 888 to 943 s each on 16 vCPUs (Intel Xeon).", "rev-vdW-DF2 relaxation of a slab in our DFT code (90 atoms): 25 s on 16 vCPUs (AMD EPYC).", "rev-vdW-DF2 single point on a slab in our DFT code, with a search for lower electronic states, 3 runs (90 to 109 atoms): 59 to 470 s each on 16 vCPUs (AMD EPYC, Intel Xeon).", "r²SCAN+rVV10 single point on a slab in our DFT code, with a search for lower electronic states, 2 runs (90 to 109 atoms): 132 to 183 s each on 16 vCPUs (AMD EPYC).", "optB88-vdW single point on a slab in our DFT code, with a search for lower electronic states, 2 runs (90 to 109 atoms): 58 to 154 s each on 16 vCPUs (AMD EPYC, Intel Xeon).", "RPBE single point on a slab in our DFT code, with a search for lower electronic states, 2 runs (90 to 109 atoms): 38 to 42 s each on 16 vCPUs (AMD EPYC).", "searches for saddles and their ends with a learned potential, and not DFT (109 atoms): 29 s on one shared H100.", "rev-vdW-DF2 force constants of an adsorbate by finite differences in our DFT code, 4 runs (109 atoms): 454 to 664 s each on 16 vCPUs (AMD EPYC, Intel Xeon)."]}